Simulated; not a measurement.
{"material": "amorphous SiO₂/largely crystalline HfO₂ with an oxide layer of 50% Dy and 50% La, at 3.6×10¹⁴ cations/cm²", "family": "thinner and thicker dipole layers between amorphous silica and largely crystalline hafnia", "design": {"dopant": "La", "codopant": "Dy", "share": 50, "cations": 4}, "added_cations_1e14_per_cm2": {"Dy": 1.81, "La": 1.81}, "method": "Learned potentials made this structure. NEP89 quenched the two films, and PET-MAD relaxed them, and then, with every mass set to 25 u, melted the middle of the stack at 5000 K, held it at 3200 K for 4.5 ps, cooled it to 1400 K in 9 ps and then to 100 K, and relaxed it. r²SCAN in our DFT code at 500 eV (PAW, Γ point, dipole correction) then relaxed it for up to 12 steps, towards 0.12 eV/Å. Atoms tagged 0 stayed where the potentials put them, and those tagged 2 moved as one body. The undoped stacks' and crystalline oxides' values were calculated beforehand in our DFT code, with the same PAW files. A threshold shift is the vacuum step of a blank, which is the same stack with a layer of HfO₂, less this stack's. The learned potential is poor for open 4f shells, so it melted Y in place of Dy, and only the DFT relaxation tells the two apart. There Dy is trivalent, with its 4f electrons held in the core, so their levels are left out of the gap. The blank's layer has as many cations as this one. What HSE06 adds to the blank is taken from a blank with eight. No cell was tested for whether bonds still join the silica to the hafnia.", "check_against_measurements": "At this dose the method failed its check. With La, Al and Y, mean shifts from the blank were 0.165 V off, where predicting no shift gives 0.166, though the three came out in the measured order. From the stack with no layer, which wasn't the check's zero, they were 0.05 V off. The measured values were interpolated or scaled from other doses, and the other elements and quantities are unchecked at this one. Measured with Dy alone, in other stacks: about −0.25 V from a 1 nm cap, of which an unknown share reached the interface (Van Elshocht et al., Journal of Vacuum Science and Technology B 27, 209, 2009). Measured with La alone, in other stacks: −55 mV for each 10¹⁴/cm² (Suarez-Segovia et al., IEEE Electron Device Letters), and −0.35 V from a cap of unknown dose (Sato et al., VLSI Symposium 2008).", "limits": "There is no silicon channel, gate metal or fixed charge, and the layer was put at the interface by hand. The potentials have no explicit long-range electrostatics. PET-MAD's energies favour large dipoles more than r²SCAN's do, so it probably exaggerates differences between layers. The slab's free faces can set its gap. The melt's height is fixed by an assumed volume for each oxide, which the added thickness mostly repeats.", "note": "This is one small glass. Its step scatters from glass to glass by 0.6 to 1.2 V, depending on the layer, so only the mean of many is a prediction. A state's shares are as our DFT code divides it among the atoms, and another division would give other shares.", "caution": "Some of these results are doubtful; see the notes after them.", "zero_of_the_shifts": "The blank only adds HfO₂ to HfO₂, which should shift nothing, yet its vacuum step lies 0.21 ± 0.05 V from that of the stack with no layer, for an unknown cause. So the zero of these shifts is unsure by about that much, and those from the blank were mostly more negative than the measured ones.", "threshold_shift_of_all_cells_V": {"mean": -0.312, "standard_error": 0.072, "cells": 128, "mean_from_the_stack_with_no_layer": -0.099}, "r2SCAN": {"vacuum_step_hafnia_less_silica_eV": -1.445, "slab_gap_eV": 4.219, "highest_filled_state_shares": {"O": 0.89, "Si": 0.02, "Hf": 0.02, "La": 0.07, "Dy": 0.0}, "lowest_empty_state_shares": {"O": 0.39, "Si": 0.0, "Hf": 0.61, "La": 0.0, "Dy": 0.0}, "threshold_shift_V": -0.342, "largest_force_left_eV_per_angstrom": 0.065, "dopants": {"Dy": {"effective_coordination_number": 5.6, "oxygen_bond_angstrom": 2.287, "share_of_its_oxygens_on_Si": 0.6, "share_of_its_oxygens_on_Hf": 0.6}, "La": {"effective_coordination_number": 5.42, "oxygen_bond_angstrom": 2.411, "share_of_its_oxygens_on_Si": 0.58, "share_of_its_oxygens_on_Hf": 0.5}}, "Si_O_Si_bridges": 42, "oxygens_on_one_Si": 12, "O_O_bonds": 0}, "structure_from_the_learned_potentials": {"cell_angstrom": [10.5, 10.5, 28.0], "elements": "O O O O O Si Si O Si Si Si Si O O O O O O Si O O O Si O Si Si O Si Si O O O O O O Si O O O O Si O O O O Si Si Si O O O Si Si Si O O O O O O O Si O O O Si O O Si Si O O Hf O O O Hf Hf O O O O Hf O O Hf O O Hf O Hf O O O Hf O O O O O Hf Hf O O O O O O O Hf O O O O O O O Hf Hf Hf Hf O O O O O Hf O O Hf Hf O O Hf Hf O O Hf Hf O Hf Hf O O O La La O Dy O O O Dy O", "tags": "0001110111010010110000111011001110100011000101001010110000100111100011111221121121211121112222111222211222222112111211222111222222121121121112211111111111", "positions_angstrom": [[0.65, 7.372, 8.733], [7.923, 1.244, 8.962], [8.606, 9.774, 5.948], [2.772, 2.715, 12.809], [1.336, 1.17, 11.428], [7.479, 7.113, 10.115], [7.054, 9.508, 6.391], [6.64, 8.325, 10.69], [8.702, 2.636, 9.183], [4.427, 5.681, 12.877], [3.577, 5.791, 7.323], [2.169, 9.214, 14.297], [9.646, 9.429, 8.256], [1.666, 3.479, 5.396], [9.069, 7.526, 10.257], [0.365, 2.667, 7.495], [0.356, 6.096, 13.591], [1.709, 6.328, 11.154], [6.63, 6.561, 7.126], [2.725, 1.775, 7.018], [2.504, 6.864, 6.724], [7.392, 6.573, 8.571], [3.559, 1.505, 13.625], [10.034, 1.862, 9.801], [5.831, 4.1, 15.214], [6.426, 0.661, 8.699], [5.729, 0.814, 10.189], [7.436, 4.281, 11.468], [10.016, 9.482, 6.688], [9.395, 3.806, 5.624], [8.496, 3.618, 10.446], [7.151, 5.797, 11.037], [3.128, 8.556, 15.409], [0.58, 0.2, 6.505], [7.447, 1.091, 12.273], [1.262, 1.297, 7.508], [8.175, 3.65, 7.937], [7.003, 2.709, 5.697], [6.158, 3.246, 11.393], [4.07, 5.262, 11.298], [0.353, 3.848, 6.348], [1.536, 0.612, 8.936], [5.041, 6.431, 7.415], [4.881, 1.257, 12.692], [3.737, 4.37, 6.578], [1.597, 6.717, 12.746], [5.783, 1.675, 6.007], [3.136, 2.977, 6.013], [8.066, 4.313, 12.97], [4.432, 2.27, 5.28], [2.815, 0.081, 13.704], [7.929, 3.869, 6.35], [2.69, 5.225, 10.397], [0.512, 0.619, 10.167], [6.676, 9.743, 7.964], [6.801, 7.912, 6.222], [5.627, 1.62, 7.641], [6.175, 0.134, 5.565], [5.286, 6.994, 13.082], [0.434, 5.36, 6.965], [0.163, 8.031, 6.271], [10.128, 8.428, 9.459], [0.125, 9.581, 10.517], [4.914, 4.447, 13.867], [1.913, 8.271, 12.979], [0.928, 6.899, 7.177], [2.892, 5.455, 8.755], [7.207, 5.324, 6.24], [6.072, 1.621, 11.61], [1.496, 2.734, 11.787], [1.917, 3.777, 10.603], [2.868, 5.892, 13.458], [10.333, 2.601, 17.127], [1.549, 0.129, 20.708], [10.293, 8.234, 22.718], [8.524, 1.612, 17.197], [3.398, 7.69, 17.19], [3.296, 1.545, 21.191], [1.678, 3.762, 16.876], [10.141, 4.085, 18.382], [6.797, 0.175, 22.662], [3.408, 3.945, 18.662], [10.294, 6.794, 21.194], [0.695, 9.448, 14.931], [5.302, 8.806, 17.629], [8.619, 5.43, 18.604], [5.044, 7.908, 20.904], [2.929, 9.268, 18.385], [3.37, 2.482, 17.186], [3.246, 1.265, 18.991], [5.045, 9.382, 22.292], [8.556, 5.38, 20.708], [3.295, 0.176, 22.664], [8.542, 7.906, 20.906], [5.083, 5.049, 18.501], [6.921, 4.308, 18.555], [8.635, 6.544, 16.906], [6.791, 8.234, 22.72], [5.045, 2.66, 20.901], [6.797, 5.424, 22.663], [5.045, 4.131, 22.291], [1.57, 5.305, 18.489], [5.027, 1.154, 17.059], [10.298, 5.425, 22.668], [3.295, 5.426, 22.666], [3.296, 8.236, 22.718], [8.556, 0.128, 20.708], [1.548, 5.378, 20.709], [10.297, 0.174, 22.666], [9.399, 9.305, 15.668], [10.245, 9.605, 17.711], [8.546, 2.657, 20.906], [3.312, 6.519, 19.053], [8.685, 0.456, 14.876], [4.872, 3.887, 16.559], [1.545, 7.907, 20.907], [6.919, 6.872, 18.933], [1.394, 0.008, 18.542], [3.294, 6.796, 21.193], [6.793, 6.795, 21.194], [1.546, 9.381, 22.293], [1.846, 6.438, 16.905], [6.839, 5.338, 15.449], [10.394, 6.482, 19.134], [5.05, 0.132, 20.708], [10.297, 2.984, 22.715], [8.546, 9.38, 22.293], [6.794, 2.986, 22.717], [1.548, 2.657, 20.904], [1.548, 4.13, 22.293], [8.596, 0.178, 18.574], [3.298, 2.985, 22.717], [6.724, 0.752, 19.081], [6.781, 7.494, 17.033], [6.794, 1.547, 21.192], [1.492, 1.297, 17.024], [10.293, 1.334, 19.085], [8.549, 4.13, 22.292], [4.867, 10.434, 18.635], [5.985, 10.071, 14.806], [6.765, 0.857, 15.929], [10.297, 1.544, 21.191], [5.046, 5.381, 20.707], [5.021, 6.442, 16.99], [6.68, 2.674, 14.983], [6.501, 8.91, 12.922], [1.668, 4.167, 14.609], [8.311, 7.972, 14.628], [8.824, 2.306, 13.578], [9.85, 3.543, 15.369], [3.444, 2.203, 15.09], [0.281, 3.13, 12.771], [8.793, 5.764, 14.65], [7.732, 9.483, 17.054]]}, "structure_after_r2SCAN": {"cell_angstrom": [10.5, 10.5, 28.0], "elements": "O O O O O Si Si O Si Si Si Si O O O O O O Si O O O Si O Si Si O Si Si O O O O O O Si O O O O Si O O O O Si Si Si O O O Si Si Si O O O O O O O Si O O O Si O O Si Si O O Hf O O O Hf Hf O O O O Hf O O Hf O O Hf O Hf O O O Hf O O O O O Hf Hf O O O O O O O Hf O O O O O O O Hf Hf Hf Hf O O O O O Hf O O Hf Hf O O Hf Hf O O Hf Hf O Hf Hf O O O La La O Dy O O O Dy O", "tags": "0001110111010010110000111011001110100011000101001010110000100111100011111221121121211121112222111222211222222112111211222111222222121121121112211111111111", "positions_angstrom": [[0.65, 7.372, 8.733], [7.923, 1.244, 8.962], [8.606, 9.774, 5.948], [2.775, 2.786, 12.705], [1.299, 1.194, 11.432], [7.483, 7.129, 10.086], [7.054, 9.508, 6.391], [6.616, 8.352, 10.572], [8.707, 2.635, 9.167], [4.463, 5.721, 12.787], [3.577, 5.791, 7.323], [2.152, 9.267, 14.08], [9.646, 9.429, 8.256], [1.666, 3.479, 5.396], [9.066, 7.543, 10.263], [0.365, 2.667, 7.495], [0.403, 6.183, 13.52], [1.698, 6.291, 11.089], [6.63, 6.561, 7.126], [2.725, 1.775, 7.018], [2.504, 6.864, 6.724], [7.392, 6.573, 8.571], [3.554, 1.562, 13.494], [10.03, 1.853, 9.787], [5.882, 4.086, 15.052], [6.426, 0.661, 8.699], [5.693, 0.814, 10.154], [7.434, 4.296, 11.39], [10.016, 9.482, 6.688], [9.395, 3.806, 5.624], [8.537, 3.645, 10.413], [7.164, 5.829, 11.024], [3.058, 8.57, 15.209], [0.58, 0.2, 6.505], [7.456, 1.156, 12.147], [1.262, 1.297, 7.508], [8.175, 3.65, 7.937], [7.003, 2.709, 5.697], [6.15, 3.286, 11.245], [4.082, 5.273, 11.232], [0.353, 3.848, 6.348], [1.536, 0.612, 8.936], [5.041, 6.431, 7.415], [4.889, 1.343, 12.604], [3.737, 4.37, 6.578], [1.638, 6.761, 12.646], [5.783, 1.675, 6.007], [3.136, 2.977, 6.013], [8.042, 4.288, 12.897], [4.432, 2.27, 5.28], [2.802, 0.145, 13.546], [7.929, 3.869, 6.35], [2.693, 5.205, 10.357], [0.51, 0.619, 10.162], [6.676, 9.743, 7.964], [6.801, 7.912, 6.222], [5.627, 1.62, 7.641], [6.175, 0.134, 5.565], [5.341, 7.016, 12.997], [0.434, 5.36, 6.965], [0.163, 8.031, 6.271], [10.134, 8.432, 9.457], [0.125, 9.581, 10.521], [4.949, 4.458, 13.735], [1.964, 8.323, 12.754], [0.928, 6.899, 7.177], [2.892, 5.455, 8.755], [7.207, 5.324, 6.24], [6.066, 1.672, 11.522], [1.482, 2.775, 11.714], [1.923, 3.756, 10.495], [2.918, 5.976, 13.38], [10.37, 2.498, 16.933], [1.583, -0.0, 20.421], [10.328, 8.105, 22.431], [8.569, 1.495, 16.939], [3.426, 7.591, 16.906], [3.33, 1.416, 20.904], [1.692, 3.641, 16.756], [10.147, 3.963, 18.193], [6.832, 0.046, 22.376], [3.478, 3.863, 18.464], [10.328, 6.665, 20.907], [0.65, 9.47, 14.634], [5.336, 8.696, 17.298], [8.643, 5.328, 18.324], [5.079, 7.779, 20.617], [2.97, 9.152, 18.13], [3.414, 2.399, 17.018], [3.274, 1.137, 18.742], [5.08, 9.253, 22.006], [8.591, 5.251, 20.422], [3.33, 0.047, 22.377], [8.577, 7.777, 20.62], [5.159, 4.975, 18.226], [6.974, 4.174, 18.278], [8.724, 6.464, 16.654], [6.826, 8.105, 22.434], [5.079, 2.531, 20.614], [6.831, 5.296, 22.376], [5.08, 4.002, 22.004], [1.61, 5.205, 18.236], [5.042, 1.068, 16.839], [10.333, 5.296, 22.381], [3.33, 5.298, 22.379], [3.331, 8.107, 22.432], [8.591, -0.001, 20.422], [1.582, 5.25, 20.422], [10.332, 0.045, 22.379], [9.394, 9.239, 15.43], [10.283, 9.5, 17.416], [8.58, 2.528, 20.619], [3.32, 6.443, 18.767], [8.647, 0.367, 14.624], [4.931, 3.818, 16.38], [1.579, 7.778, 20.62], [6.916, 6.724, 18.611], [1.43, -0.11, 18.256], [3.328, 6.667, 20.906], [6.827, 6.666, 20.907], [1.58, 9.252, 22.006], [1.93, 6.244, 16.564], [6.872, 5.341, 15.32], [10.443, 6.385, 18.847], [5.085, 0.004, 20.421], [10.332, 2.855, 22.428], [8.58, 9.251, 22.006], [6.828, 2.857, 22.43], [1.583, 2.528, 20.617], [1.582, 4.001, 22.006], [8.62, 0.048, 18.302], [3.332, 2.856, 22.431], [6.754, 0.624, 18.789], [6.814, 7.359, 16.662], [6.829, 1.418, 20.906], [1.539, 1.19, 16.765], [10.331, 1.205, 18.809], [8.583, 4.002, 22.006], [4.887, 10.288, 18.353], [5.939, 10.082, 14.61], [6.777, 0.835, 15.724], [10.331, 1.415, 20.904], [5.081, 5.252, 20.42], [5.016, 6.352, 16.691], [6.735, 2.672, 14.81], [6.591, 8.936, 12.79], [1.724, 4.254, 14.548], [8.238, 7.884, 14.476], [8.874, 2.298, 13.44], [9.871, 3.521, 15.229], [3.455, 2.243, 14.953], [0.287, 3.234, 12.681], [8.864, 5.706, 14.474], [7.754, 9.373, 16.808]]}, "notes_on_the_results": {"known_limit": "Where our DFT code holds a lanthanide's 4f shell in the core, it uses pslibrary's PAW files with an added f projector. That projector was set by agreement with VASP, so a repeat in VASP isn't wholly independent. "}, "run_times": ["melt and quench of 2 cells with the learned potential PET-MAD, 64 runs (154 atoms): 1,974 to 5,751 s each on 4 vCPUs (AMD EPYC, Intel Xeon).", "r²SCAN relaxation in our DFT code, 128 runs (154 atoms): 101 to 719 s each on 16 vCPUs (AMD EPYC, Intel Xeon).", "HSE06 single point in our DFT code, 4 runs (154 atoms): 476 to 935 s each on 16 vCPUs (AMD EPYC, Intel Xeon)."]}